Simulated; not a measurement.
{"material": "V on diamond(110)", "family": "contacts to diamond", "design": {"semiconductor": "diamond", "face": "(110)", "contact": "V", "termination": null}, "name": "V on diamond(110)", "semiconductor": "diamond", "semiconductor_face": "(110)", "contact": "V", "contact_structure": "bcc", "contact_space_group": "Im-3m", "spin": "none, so any magnetic order is left out", "terminating_element": null, "segregated_element": null, "method": "Periodic cells of alternating semiconductor and contact, each with two interfaces and its own orientation of the contact, which takes the strain. The learned potential PET-MAD chose each cell's endings and arrangement. Our DFT code then relaxed all but the semiconductor's middle in r²SCAN (PAW, 480 eV). A barrier joins r²SCAN's Fermi level to the bulk's HSE06 band edges through the electrostatic potential in that middle, with spin–orbit coupling in the valence edge. It and the interface energy are means of the cell's two interfaces. The interface energy is against the bulk semiconductor and the strained contact, whose strain energy is the learned potential's, at the chemical potentials given, which are in the middle of any range that is left free, and against the pure element for any added atoms. That with no reservoir has each cell at the potentials that favour it least, of those that the two crystals allow. A relaxation has settled once its forces are under 0.12 eV/Å and the next step promises under 0.03 eV, or once they are under 0.35 eV/Å and two steps have gained under 0.03 eV.", "check_against_measurements": {"summary": "This method failed its comparison with measurements on such contacts. Against published hole barriers of 38 contacts on bare or terminated diamond, it was 0.62 eV off (root mean square), and 0.31 eV too high on average. The difference between two contacts or terminations was 0.66 eV off, which ties with the 0.67 eV of predicting none. Compounds and interface energies are unchecked. That comparison came before terminated faces were made to keep their order, and a rerun of most of those cases was no better. The calculated gap is 5.30 eV, against a measured 5.47 (as quoted by Baumann and Nemanich, Journal of Applied Physics 83, 2072, 1998). So these values are this method's, and aren't known to be a real contact's.", "properties": {}}, "notes": ["every interface is clean and at 0 K; the search lets the outer 3 to 4 Å of each crystal mix, which for a reactive metal can take up most or all of the contact, as that may be only 11 Å thick", "the search is short and can miss the lowest arrangement, and the barriers have no image lowering or band bending", "the k-mesh is shifted to leave out the zone's centre, so states at a band's very edge aren't sampled; a negative barrier means that the Fermi level lies in the band, and its size is rough", "VASP supplied the band edges' small steps from the k-mesh to the true extrema, and the spin–orbit shift"], "electron_barrier_eV": 4.19, "hole_barrier_eV": 1.11, "hse06_band_gap_eV": 5.3, "interface_energy_J_per_m2": 1.95, "interface_energy_with_no_reservoir_J_per_m2": 1.95, "values_are": "means over the cells", "cells_without_a_result": 0, "barrier_standard_error_eV": 0.1, "barrier_standard_error_is": "from the 0.14 eV by which such a contact's cells usually scatter", "chemical_potentials_against_the_elements_eV": {"C": 0.0, "V": 0.0}, "cells": [{"contact_face": "(110)", "contact_strains_percent": [-2.5, -2.5], "area_angstrom2": 35.9, "formula": "C104V36", "electron_barrier_eV": 4.12, "hole_barrier_eV": 1.18, "interface_energy_J_per_m2": 1.78, "k_mesh": [6, 4, 1], "largest_force_eV_per_angstrom": 0.222, "relaxation_settled": true, "thickest_mixed_layer_angstrom": 0.0, "contact_atoms": 36, "contact_atoms_over_3.6_angstrom_from_the_semiconductors": 24, "structure_from_the_learned_potential": {"lattice_angstrom": [[5.035, 0.0, 0.0], [0.0, 7.121, 0.0], [0.836, 1.194, 29.57]], "species": ["V", "V", "V", "V", "V", "V", "V", "V", "V", "V", "V", "V", "C", "C", "C", "C", "C", "C", "C", "C", "C", "C", "C", "C", "C", "C", "C", "C", "C", "C", "C", "C", "C", "C", "C", "C", "C", "C", "C", "C", "C", "C", "C", "C", "C", "C", "C", "C", "C", "C", "C", "C", "C", "C", "C", "C", "C", "C", "C", "C", "C", "C", "C", "C", "C", "C", "C", "C", "C", "C", "C", "C", "C", "C", "C", "C", "C", "C", "C", "C", "C", "C", "C", "C", "C", "C", "C", "C", "C", "C", "C", "C", "C", "C", "C", "C", "C", "C", "C", "C", "C", "C", "C", "C", "C", "C", "C", "C", "C", "C", "C", "C", "C", "C", "C", "C", "V", "V", "V", "V", "V", "V", "V", "V", "V", "V", "V", "V", "V", "V", "V", "V", "V", "V", "V", "V", "V", "V", "V", "V"], "cartesian_positions_angstrom": [[0.487, 5.374, -12.166], [3.005, 5.375, -12.166], [3.785, 2.966, -12.111], [1.267, 2.966, -12.111], [4.598, 0.613, -12.04], [2.08, 0.613, -12.04], [4.865, 4.22, -10.024], [2.348, 4.22, -10.024], [3.806, 6.518, -9.841], [1.288, 6.517, -9.842], [0.218, 1.818, -9.835], [2.736, 1.818, -9.835], [1.303, 0.898, -8.188], [0.028, 0.046, -8.182], [3.818, 0.897, -8.183], [2.543, 0.043, -8.182], [3.739, 4.419, -8.177], [1.22, 4.416, -8.186], [5.01, 3.546, -8.146], [2.492, 3.549, -8.146], [3.775, 5.362, -6.942], [1.261, 5.355, -6.954], [2.524, 6.239, -6.933], [5.043, 6.237, -6.935], [1.265, 1.779, -6.919], [5.03, 2.656, -6.912], [2.52, 2.656, -6.917], [3.783, 1.779, -6.914], [3.781, 4.456, -5.669], [5.035, 3.566, -5.658], [1.259, 4.455, -5.672], [2.52, 7.114, -5.654], [5.034, 7.114, -5.654], [2.523, 3.566, -5.662], [1.259, 0.882, -5.652], [3.778, 0.884, -5.654], [3.776, 5.345, -4.4], [1.255, 1.784, -4.4], [5.035, 2.672, -4.401], [1.26, 5.342, -4.403], [5.039, 6.226, -4.4], [2.518, 6.229, -4.396], [3.775, 1.784, -4.396], [2.514, 2.67, -4.401], [0.0, 0.0, -3.147], [3.777, 4.451, -3.147], [0.0, 3.561, -3.147], [3.777, 0.89, -3.147], [2.518, 0.0, -3.147], [1.259, 4.451, -3.147], [2.518, 3.561, -3.147], [1.259, 0.89, -3.147], [1.259, 1.78, -1.888], [0.0, 6.231, -1.888], [1.259, 5.341, -1.888], [0.0, 2.67, -1.888], [3.777, 1.78, -1.888], [2.518, 6.231, -1.888], [3.777, 5.341, -1.888], [2.518, 2.67, -1.888], [2.518, 3.561, -0.629], [1.259, 0.89, -0.629], [2.518, 0.0, -0.629], [1.259, 4.451, -0.629], [0.0, 3.561, -0.629], [3.777, 0.89, -0.629], [0.0, 0.0, -0.629], [3.777, 4.451, -0.629], [3.777, 5.341, 0.629], [2.518, 2.67, 0.629], [3.777, 1.78, 0.629], [2.518, 6.231, 0.629], [1.259, 5.341, 0.629], [0.0, 2.67, 0.629], [1.259, 1.78, 0.629], [0.0, 6.231, 0.629], [0.0, 0.0, 1.888], [3.777, 4.451, 1.888], [0.0, 3.561, 1.888], [3.777, 0.89, 1.888], [2.518, 0.0, 1.888], [1.259, 4.451, 1.888], [2.518, 3.561, 1.888], [1.259, 0.89, 1.888], [1.259, 1.78, 3.147], [0.0, 6.231, 3.147], [1.259, 5.341, 3.147], [0.0, 2.67, 3.147], [3.777, 1.78, 3.147], [2.518, 6.231, 3.147], [3.777, 5.341, 3.147], [2.518, 2.67, 3.147], [5.034, 3.563, 4.409], [1.257, 0.888, 4.405], [2.517, 0.001, 4.399], [3.775, 0.89, 4.398], [5.034, 0.003, 4.397], [1.26, 4.458, 4.413], [2.517, 3.561, 4.404], [3.774, 4.457, 4.408], [5.032, 2.652, 5.656], [1.263, 1.782, 5.658], [3.783, 1.774, 5.661], [2.517, 2.653, 5.657], [2.517, 6.237, 5.673], [5.035, 6.244, 5.671], [3.774, 5.365, 5.678], [1.248, 5.365, 5.688], [4.998, 3.552, 6.882], [2.488, 3.558, 6.88], [3.734, 4.428, 6.92], [0.024, 0.043, 6.921], [3.819, 0.894, 6.926], [1.295, 0.896, 6.921], [1.21, 4.418, 6.921], [2.541, 0.049, 6.919], [0.215, 1.813, 8.571], [2.733, 1.813, 8.57], [3.804, 6.514, 8.58], [1.287, 6.514, 8.58], [4.864, 4.216, 8.762], [2.347, 4.216, 8.761], [4.597, 0.612, 10.776], [2.079, 0.612, 10.775], [1.264, 2.962, 10.856], [3.781, 2.962, 10.856], [0.486, 5.373, 10.902], [3.003, 5.373, 10.902], [2.12, 4.152, 13.065], [4.638, 4.152, 13.065], [3.787, 6.539, 13.031], [2.919, 1.788, 13.039], [1.269, 6.539, 13.031], [0.401, 1.788, 13.039], [2.965, 5.344, 15.25], [0.447, 5.344, 15.25], [4.618, 0.609, 15.263], [3.76, 2.977, 15.284], [2.1, 0.609, 15.263], [1.242, 2.977, 15.284]]}, "structure_relaxed_in_r2scan": {"lattice_angstrom": [[5.035, 0.0, 0.0], [0.0, 7.121, 0.0], [0.86, 1.186, 29.358]], "species": ["V", "V", "V", "V", "V", "V", "V", "V", "V", "V", "V", "V", "C", "C", "C", "C", "C", "C", "C", "C", "C", "C", "C", "C", "C", "C", "C", "C", "C", "C", "C", "C", "C", "C", "C", "C", "C", "C", "C", "C", "C", "C", "C", "C", "C", "C", "C", "C", "C", "C", "C", "C", "C", "C", "C", "C", "C", "C", "C", "C", "C", "C", "C", "C", "C", "C", "C", "C", "C", "C", "C", "C", "C", "C", "C", "C", "C", "C", "C", "C", "C", "C", "C", "C", "C", "C", "C", "C", "C", "C", "C", "C", "C", "C", "C", "C", "C", "C", "C", "C", "C", "C", "C", "C", "C", "C", "C", "C", "C", "C", "C", "C", "C", "C", "C", "C", "V", "V", "V", "V", "V", "V", "V", "V", "V", "V", "V", "V", "V", "V", "V", "V", "V", "V", "V", "V", "V", "V", "V", "V"], "cartesian_positions_angstrom": [[0.446, 5.416, -12.124], [2.964, 5.416, -12.124], [3.775, 3.002, -12.102], [1.257, 3.002, -12.102], [4.581, 0.645, -12.01], [2.063, 0.645, -12.01], [4.876, 4.246, -10.014], [2.359, 4.245, -10.014], [3.796, 6.55, -9.815], [1.279, 6.55, -9.814], [0.229, 1.862, -9.854], [2.747, 1.861, -9.854], [1.287, 0.902, -8.191], [0.016, 0.023, -8.158], [3.805, 0.902, -8.191], [2.534, 0.024, -8.158], [3.736, 4.432, -8.175], [1.218, 4.433, -8.174], [5.008, 3.554, -8.149], [2.49, 3.553, -8.149], [3.766, 5.356, -6.946], [1.252, 5.358, -6.946], [2.516, 6.235, -6.931], [5.033, 6.231, -6.931], [1.259, 1.787, -6.92], [5.031, 2.662, -6.922], [2.512, 2.658, -6.922], [3.78, 1.788, -6.92], [3.772, 4.457, -5.67], [5.032, 3.568, -5.663], [1.254, 4.459, -5.672], [2.512, 7.123, -5.665], [5.03, 7.121, -5.667], [2.512, 3.568, -5.665], [1.254, 0.889, -5.666], [3.772, 0.888, -5.667], [3.773, 5.348, -4.405], [1.254, 1.78, -4.405], [5.031, 2.672, -4.406], [1.257, 5.344, -4.405], [5.034, 6.235, -4.409], [2.514, 6.236, -4.409], [3.773, 1.78, -4.407], [2.514, 2.671, -4.408], [0.0, 0.0, -3.147], [3.777, 4.451, -3.147], [0.0, 3.561, -3.147], [3.777, 0.89, -3.147], [2.518, 0.0, -3.147], [1.259, 4.451, -3.147], [2.518, 3.561, -3.147], [1.259, 0.89, -3.147], [1.259, 1.78, -1.888], [0.0, 6.231, -1.888], [1.259, 5.341, -1.888], [0.0, 2.67, -1.888], [3.777, 1.78, -1.888], [2.518, 6.231, -1.888], [3.777, 5.341, -1.888], [2.518, 2.67, -1.888], [2.518, 3.561, -0.629], [1.259, 0.89, -0.629], [2.518, 0.0, -0.629], [1.259, 4.451, -0.629], [0.0, 3.561, -0.629], [3.777, 0.89, -0.629], [0.0, 0.0, -0.629], [3.777, 4.451, -0.629], [3.777, 5.341, 0.629], [2.518, 2.67, 0.629], [3.777, 1.78, 0.629], [2.518, 6.231, 0.629], [1.259, 5.341, 0.629], [0.0, 2.67, 0.629], [1.259, 1.78, 0.629], [0.0, 6.231, 0.629], [0.0, 0.0, 1.888], [3.777, 4.451, 1.888], [0.0, 3.561, 1.888], [3.777, 0.89, 1.888], [2.518, 0.0, 1.888], [1.259, 4.451, 1.888], [2.518, 3.561, 1.888], [1.259, 0.89, 1.888], [1.259, 1.78, 3.147], [0.0, 6.231, 3.147], [1.259, 5.341, 3.147], [0.0, 2.67, 3.147], [3.777, 1.78, 3.147], [2.518, 6.231, 3.147], [3.777, 5.341, 3.147], [2.518, 2.67, 3.147], [5.036, 3.565, 4.404], [1.26, 0.884, 4.403], [2.521, -0.003, 4.405], [3.78, 0.888, 4.406], [5.035, -0.006, 4.405], [1.26, 4.452, 4.413], [2.516, 3.563, 4.405], [3.775, 4.451, 4.412], [5.04, 2.653, 5.66], [1.27, 1.778, 5.661], [3.785, 1.784, 5.663], [2.519, 2.654, 5.662], [2.519, 6.23, 5.67], [5.037, 6.232, 5.673], [3.772, 5.354, 5.686], [1.253, 5.354, 5.686], [5.015, 3.547, 6.888], [2.497, 3.546, 6.889], [3.742, 4.426, 6.914], [0.022, 0.02, 6.903], [3.81, 0.899, 6.934], [1.294, 0.898, 6.935], [1.225, 4.427, 6.914], [2.539, 0.017, 6.902], [0.227, 1.848, 8.597], [2.744, 1.848, 8.597], [3.803, 6.532, 8.553], [1.285, 6.532, 8.553], [4.884, 4.232, 8.754], [2.366, 4.232, 8.754], [4.598, 0.646, 10.751], [2.08, 0.645, 10.751], [1.258, 2.998, 10.856], [3.776, 2.998, 10.856], [0.458, 5.409, 10.848], [2.976, 5.41, 10.848], [2.12, 4.183, 12.98], [4.637, 4.183, 12.98], [3.777, 6.572, 12.924], [2.901, 1.816, 12.984], [1.26, 6.572, 12.924], [0.384, 1.816, 12.984], [2.959, 5.37, 15.109], [0.441, 5.37, 15.109], [4.622, 0.633, 15.146], [3.744, 3.007, 15.171], [2.105, 0.633, 15.146], [1.227, 3.007, 15.171]]}}, {"contact_face": "(110)", "contact_strains_percent": [3.4, 3.4], "area_angstrom2": 26.9, "formula": "C79V28", "electron_barrier_eV": 4.26, "hole_barrier_eV": 1.04, "interface_energy_J_per_m2": 2.11, "k_mesh": [6, 4, 1], "largest_force_eV_per_angstrom": 0.319, "relaxation_settled": true, "thickest_mixed_layer_angstrom": 1.3, "contact_atoms": 28, "contact_atoms_over_3.6_angstrom_from_the_semiconductors": 15, "structure_from_the_learned_potential": {"lattice_angstrom": [[2.518, 3.561, 0.0], [-5.035, 3.561, 0.0], [2.708, -1.449, 31.057]], "species": ["V", "V", "V", "V", "V", "V", "V", "V", "C", "C", "C", "C", "C", "C", "C", "C", "C", "C", "C", "C", "C", "C", "C", "C", "C", "C", "C", "C", "C", "C", "C", "C", "C", "C", "C", "C", "C", "C", "C", "C", "C", "C", "C", "C", "C", "C", "C", "C", "C", "C", "C", "C", "C", "C", "C", "C", "C", "C", "C", "C", "C", "C", "C", "C", "C", "C", "C", "C", "C", "C", "C", "C", "C", "C", "C", "C", "C", "C", "C", "C", "C", "C", "C", "C", "C", "C", "V", "V", "V", "V", "C", "V", "V", "V", "V", "V", "V", "V", "V", "V", "V", "V", "V", "V", "V", "V", "V"], "cartesian_positions_angstrom": [[-2.525, 7.025, -10.785], [-2.462, 4.316, -10.733], [-0.044, 2.556, -10.736], [0.014, 5.207, -10.676], [-3.795, 5.308, -8.749], [-1.274, 6.149, -8.73], [1.305, 4.219, -8.683], [-1.266, 3.369, -8.566], [-2.523, 6.178, -6.931], [-1.251, 1.823, -6.931], [0.019, 2.655, -6.924], [-2.515, 2.646, -6.907], [-1.246, 5.326, -6.903], [1.261, 1.796, -6.819], [-0.002, 0.007, -5.691], [0.018, 3.582, -5.68], [1.274, 4.457, -5.682], [-1.255, 4.435, -5.675], [-2.519, 3.563, -5.671], [-3.779, 4.428, -5.656], [-2.517, 6.229, -4.415], [0.006, 2.675, -4.407], [-1.252, 1.781, -4.406], [-2.514, 2.668, -4.407], [-1.258, 5.338, -4.409], [-3.775, 5.332, -4.39], [-2.518, 3.561, -3.147], [-1.259, 4.451, -3.147], [-2.518, 7.121, -3.147], [-3.777, 4.451, -3.147], [0.0, 3.561, -3.147], [-1.259, 0.89, -3.147], [-1.259, 5.341, -1.888], [-2.518, 2.67, -1.888], [-3.777, 5.341, -1.888], [-2.518, 6.231, -1.888], [-1.259, 1.78, -1.888], [0.0, 2.67, -1.888], [-2.518, 3.561, -0.629], [-1.259, 4.451, -0.629], [-2.518, 7.121, -0.629], [-3.777, 4.451, -0.629], [0.0, 3.561, -0.629], [1.259, 4.451, -0.629], [-1.259, 5.341, 0.629], [-2.518, 2.67, 0.629], [-3.777, 5.341, 0.629], [-2.518, 6.231, 0.629], [-1.259, 1.78, 0.629], [0.0, 2.67, 0.629], [-2.518, 3.561, 1.888], [-1.259, 4.451, 1.888], [-2.518, 7.121, 1.888], [-3.777, 4.451, 1.888], [0.0, 3.561, 1.888], [1.259, 4.451, 1.888], [-1.259, 5.341, 3.147], [-2.518, 2.67, 3.147], [-3.777, 5.341, 3.147], [-2.518, 6.231, 3.147], [-1.259, 1.78, 3.147], [0.0, 2.67, 3.147], [-2.515, 3.565, 4.398], [-1.258, 4.454, 4.406], [-3.775, 4.454, 4.406], [1.264, 4.449, 4.407], [0.004, 0.004, 4.411], [0.003, 3.568, 4.407], [1.258, 1.785, 5.657], [-2.517, 2.671, 5.653], [0.006, 2.677, 5.666], [-1.256, 5.346, 5.667], [-1.251, 1.788, 5.664], [-2.518, 6.23, 5.674], [-2.52, 3.567, 6.904], [-3.775, 4.439, 6.917], [0.017, 3.58, 6.93], [-1.252, 4.435, 6.922], [1.268, 4.456, 6.939], [0.001, 0.014, 6.949], [1.271, 1.8, 8.099], [-2.528, 2.652, 8.133], [-1.251, 5.326, 8.156], [0.02, 2.65, 8.17], [-1.258, 1.82, 8.173], [-2.508, 6.183, 8.189], [-1.295, 3.372, 9.721], [-3.729, 2.634, 10.001], [-1.206, 0.837, 10.04], [1.304, 1.909, 10.048], [-0.485, 4.551, 11.016], [-2.278, 4.618, 12.07], [0.134, 2.889, 12.106], [-4.874, 3.717, 12.162], [-2.233, 2.121, 12.371], [-3.613, 2.912, 14.233], [-3.578, 5.55, 14.193], [-1.028, 1.081, 14.244], [-1.049, 3.798, 14.223], [-4.841, 3.774, 16.24], [0.203, 2.884, 16.267], [-2.316, 1.999, 16.246], [-2.325, 4.67, 16.266], [-1.049, 1.101, 18.316], [-1.059, 3.778, 18.308], [-3.593, 2.89, 18.304], [-3.584, 5.554, 18.315]]}, "structure_relaxed_in_r2scan": {"lattice_angstrom": [[2.518, 3.561, 0.0], [-5.035, 3.561, 0.0], [2.752, -1.442, 30.793]], "species": ["V", "V", "V", "V", "V", "V", "V", "V", "C", "C", "C", "C", "C", "C", "C", "C", "C", "C", "C", "C", "C", "C", "C", "C", "C", "C", "C", "C", "C", "C", "C", "C", "C", "C", "C", "C", "C", "C", "C", "C", "C", "C", "C", "C", "C", "C", "C", "C", "C", "C", "C", "C", "C", "C", "C", "C", "C", "C", "C", "C", "C", "C", "C", "C", "C", "C", "C", "C", "C", "C", "C", "C", "C", "C", "C", "C", "C", "C", "C", "C", "C", "C", "C", "C", "C", "C", "V", "V", "V", "V", "C", "V", "V", "V", "V", "V", "V", "V", "V", "V", "V", "V", "V", "V", "V", "V", "V"], "cartesian_positions_angstrom": [[-2.557, 7.042, -10.752], [-2.492, 4.324, -10.695], [-0.135, 2.572, -10.706], [-0.049, 5.223, -10.67], [-3.824, 5.297, -8.72], [-1.3, 6.155, -8.736], [1.254, 4.189, -8.69], [-1.292, 3.376, -8.529], [-2.53, 6.194, -6.914], [-1.258, 1.834, -6.937], [0.025, 2.67, -6.91], [-2.532, 2.662, -6.9], [-1.26, 5.328, -6.909], [1.267, 1.791, -6.805], [-0.003, 0.015, -5.685], [0.012, 3.586, -5.675], [1.266, 4.461, -5.683], [-1.261, 4.443, -5.677], [-2.524, 3.564, -5.668], [-3.779, 4.436, -5.644], [-2.521, 6.231, -4.413], [0.002, 2.678, -4.408], [-1.256, 1.783, -4.414], [-2.515, 2.673, -4.404], [-1.256, 5.343, -4.407], [-3.782, 5.34, -4.387], [-2.518, 3.561, -3.147], [-1.259, 4.451, -3.147], [-2.518, 7.121, -3.147], [-3.777, 4.451, -3.147], [0.0, 3.561, -3.147], [-1.259, 0.89, -3.147], [-1.259, 5.341, -1.888], [-2.518, 2.67, -1.888], [-3.777, 5.341, -1.888], [-2.518, 6.231, -1.888], [-1.259, 1.78, -1.888], [0.0, 2.67, -1.888], [-2.518, 3.561, -0.629], [-1.259, 4.451, -0.629], [-2.518, 7.121, -0.629], [-3.777, 4.451, -0.629], [0.0, 3.561, -0.629], [1.259, 4.451, -0.629], [-1.259, 5.341, 0.629], [-2.518, 2.67, 0.629], [-3.777, 5.341, 0.629], [-2.518, 6.231, 0.629], [-1.259, 1.78, 0.629], [0.0, 2.67, 0.629], [-2.518, 3.561, 1.888], [-1.259, 4.451, 1.888], [-2.518, 7.121, 1.888], [-3.777, 4.451, 1.888], [0.0, 3.561, 1.888], [1.259, 4.451, 1.888], [-1.259, 5.341, 3.147], [-2.518, 2.67, 3.147], [-3.777, 5.341, 3.147], [-2.518, 6.231, 3.147], [-1.259, 1.78, 3.147], [0.0, 2.67, 3.147], [-2.517, 3.56, 4.406], [-1.262, 4.449, 4.408], [-3.776, 4.448, 4.405], [1.265, 4.453, 4.41], [-0.002, 0.0, 4.411], [0.002, 3.568, 4.406], [1.262, 1.776, 5.658], [-2.517, 2.665, 5.66], [0.01, 2.675, 5.662], [-1.262, 5.338, 5.67], [-1.252, 1.786, 5.676], [-2.518, 6.228, 5.674], [-2.52, 3.552, 6.92], [-3.772, 4.423, 6.918], [0.016, 3.571, 6.939], [-1.257, 4.424, 6.924], [1.268, 4.451, 6.94], [-0.0, 0.004, 6.956], [1.266, 1.77, 8.097], [-2.532, 2.638, 8.133], [-1.262, 5.321, 8.155], [0.037, 2.646, 8.155], [-1.254, 1.814, 8.191], [-2.522, 6.177, 8.178], [-1.272, 3.34, 9.681], [-3.743, 2.587, 10.01], [-1.176, 0.792, 10.064], [1.342, 1.882, 10.035], [-0.488, 4.492, 10.99], [-2.262, 4.613, 12.097], [0.168, 2.845, 12.108], [-4.846, 3.693, 12.132], [-2.212, 2.076, 12.321], [-3.599, 2.957, 14.189], [-3.567, 5.568, 14.178], [-0.995, 1.09, 14.205], [-1.022, 3.826, 14.138], [-4.862, 3.837, 16.128], [0.159, 2.938, 16.136], [-2.341, 2.037, 16.139], [-2.322, 4.722, 16.136], [-1.102, 1.156, 18.142], [-1.11, 3.823, 18.151], [-3.616, 2.929, 18.134], [-3.606, 5.615, 18.127]]}}], "run_times": ["structure search with the learned potential PET-MAD, 3 runs (107 to 210 atoms): 919 to 1,548 s each on 16 vCPUs (AMD EPYC, Intel Xeon).", "r²SCAN relaxation in our DFT code, 2 runs (107 to 140 atoms): 179 to 468 s each on 16 vCPUs (Intel Xeon).", "r²SCAN single point in our DFT code (140 atoms): 531 s on 16 vCPUs (AMD EPYC).", "r²SCAN single point in our DFT code (107 atoms): 98 s on 16 vCPUs (Intel Xeon)."]}